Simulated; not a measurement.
{"formula": "Y6ZnGe2S14", "space_group": "P3", "property": "large polarons", "method": {"name": "r²SCAN, by Fröhlich's model and Feynman's solution of it, from the band masses, the Born charges and the vibrations at Γ", "program": "dft", "known_error": "In our tests on six simple semiconductors and halides, the electrons' coupling lay within 20% of the value that follows from measurements in five (listed by Devreese, arXiv:cond-mat/0004497) and was half of it in CuCl (whose measured phonon we took from memory), and holes, edges of d or f bands and compounds of Pb, Bi or Po weren't tested."}, "notes": ["Masses are in electron masses, at the polar phonons' energy from each band edge, and α is the Fröhlich coupling. The model leaves out short-range forces, which can trap a carrier whatever its α.", "Here k is in the reciprocal vectors of the cell that is given.", "The remaining notes are on the crystal's structure and ground state.", "The gap in r²SCAN is typically 20 to 30% too narrow, by our tests."], "values": {"electron_frohlich_coupling": 1.49, "electron_polaron_binding_meV": 54, "electron_polaron_mass_m_e": 0.97, "hole_frohlich_coupling": 2.1, "hole_polaron_binding_meV": 75, "hole_polaron_mass_m_e": null, "mean_longitudinal_polar_phonon_meV": 35}, "structure": {"cell": {"a": 9.746, "c": 5.917}, "sites": [["Y", "3d", 0.1428, 0.3592, 0], ["Y", "3d", 0.3591, 0.2178, 0.5086], ["Zn", "1a", 0, 0, 0.2921], ["Ge", "1b", "1/3", "2/3", 0.4222], ["Ge", "1c", "2/3", "1/3", 0.9335], ["S", "1b", "1/3", "2/3", 0.7943], ["S", "1c", "2/3", "1/3", 0.3043], ["S", "3d", 0.1015, 0.251, 0.5592], ["S", "3d", 0.0963, 0.5727, 0.2647], ["S", "3d", 0.2483, 0.1457, 0.0785], ["S", "3d", 0.5227, 0.0965, 0.7744]], "relaxed_in": "r²SCAN", "starting_structure": "a calculated one from the Materials Project"}, "ground_state": {"method": "r²SCAN", "program": "dft", "energy_above_hull_meV_per_atom": 11, "magnetic_order": "none"}, "notes_on_the_results": {"notes": ["ε∞ is 6.79 and ε₀ is 16.7, and 1/ε∞ − 1/ε₀, as a mean over directions, is 0.0873. The longitudinal polar modes that screen most lie between 22 and 50 meV.", "Electrons, at a point near k = (0, 0.02, 0.35): the conductivity mass is 0.71, and α uses ⟨√m⟩² = 0.74. Summed over the polar modes, α is 1.49, and with a mean phonon of 35 meV the length √(ħ/2mω) is 12.1 Å. The polaron is bound by 53.5 meV, and its mass is 0.97. With the band's anisotropy, the coupling adds to the polaron's mass, to first order, as α = 1.67 would in a round band.", "Holes, at a point near k = (0, 0, 0.36): the conductivity mass is 1.7, and α uses ⟨√m⟩² = 1.4. Summed over the polar modes, α is 2.10, and with a mean phonon of 35 meV the length √(ħ/2mω) is 8.9 Å. The polaron is bound by 74.9 meV, and its mass is 2.7. With the band's anisotropy, the coupling adds to the polaron's mass, to first order, as α = 2.42 would in a round band. By direction and band, the masses run from about 1.0 to 12 or more, so one mass stands for them only roughly. The band is no ellipsoid, and by a rough estimate its warping could change the polaron's mass by over a fifth. So the polaron's mass counts as no value. Another valley at M, 0.08 eV further from the gap, is left out.", "Each band within 0.12 eV of an edge is calculated out to 0.4 Å⁻¹ from it, and interpolated smoothly between the calculated directions. The conductivity mass is from the carriers' mean squared speed in those bands, by Boltzmann's weights. Their kT is set to two fifths of the phonons' energy, so that a parabolic band's current would be carried at that energy.", "For the coupling and the range of masses, a band is taken as a parabola in each direction, which understates α and the polaron's mass where it flattens further out. Where it doesn't reach the phonons' energy, the parabola is fitted where it comes nearest to that, and is rough. In the coupling, a split-off band counts by its Boltzmann factor at 300 K, or is left out if it's over 0.04 eV away and flat in some direction. A polaron's mass is the conductivity mass times the factor that Feynman's whole solution gives for the ellipsoid that best fits its band."]}, "run_times": {"this_property": ["r²SCAN DFPT Γ-point phonons, permittivity and Born charges with their ground state (23 atoms, 36 k-points, further k-points of its own for the field's response): 83 s on 16 vCPUs (AMD EPYC).", "r²SCAN single point with band energies, 3 runs (23 atoms, 24 k-points): from 22 s (bands at 19 k-points) to 74 s (bands at 393 k-points) on 16 vCPUs (Intel Xeon), summing to 2.5 min.", "r²SCAN single point with band energies, 3 runs (23 atoms, 24 k-points): from 22 s (bands at 1 k-point) to 29 s (bands at 10 k-points) on 4 vCPUs (Intel Xeon), summing to 79 s.", "r²SCAN single point with band energies (23 atoms, 24 k-points, bands at 169 k-points): 2.7 min on 4 vCPUs (Intel Xeon).", "Together these used 79 vCPU-minutes."]}}